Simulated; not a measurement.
{"material": "amorphous Sn₇₉Al₇In₇Zn₇ oxide", "nominal_atomic_percent": {"Al": 2.45, "In": 2.45, "O": 65.03, "Sn": 27.62, "Zn": 2.45}, "how_its_cells_were_made": "The learned potential PET-MAD-S 1.6 cooled 6 melts of about 100 atoms (starting temperature 3200 to 3600 K) at 70 to 79 K/ps, with its pressure corrected to DFT's, to 45% of their starting temperature, and then to 300 K in a few ps. VASP, in r²SCAN+rVV10 without spin, then relaxed each glass's atoms and volume at 0 K. Springs kept the hot anions from pairing. So fast a quench leaves more disorder than a real glass has, and the composition may really crystallise or unmix.", "cell": "Number 1 of 6. One cell's values scatter about the glass's.", "atoms_in_the_cell": {"Al": 2, "In": 2, "O": 65, "Sn": 28, "Zn": 3}, "structure": {"method": "A learned potential's quench, last relaxed in r²SCAN+rVV10 by our DFT code.", "cubic_cell_side_angstrom": 10.845, "positions_angstrom": {"Al": [[9.86, 0.53, 9.94], [6.65, 2.28, 7.43]], "In": [[2.15, 1.69, 10.8], [0.96, 10.4, 2.83]], "O": [[7.51, 3.39, 8.48], [8.39, 8.59, 1.96], [4.07, 6.57, 1.4], [10.25, 2.49, 8.01], [0.68, 3.12, 3.21], [6.36, 3.06, 3.21], [9.88, 7.52, 6.59], [7.04, 0.2, 3.68], [3.62, 2.96, 3.03], [0.78, 1.16, 1.42], [0.54, 8.49, 1.63], [2.41, 3.72, 0.68], [1.72, 4.63, 7.93], [9.32, 2.01, 10.69], [2.55, 2.26, 8.75], [6.51, 0.67, 0.84], [4.51, 0.08, 2.49], [10.72, 8.39, 9.48], [6.92, 5.42, 4.56], [4.93, 5.2, 6.8], [8.98, 6.68, 10.69], [6.82, 6.15, 1.8], [1.79, 6.72, 10.52], [9.37, 1.84, 5.37], [5.19, 8.57, 4.07], [7.67, 8.27, 9.25], [1.46, 7.39, 7.63], [5.17, 3.7, 0.95], [9.57, 4.47, 2.26], [2.57, 10.16, 8.25], [4.05, 7.84, 8.43], [4.08, 1.21, 0.24], [9.96, 5.21, 8.36], [2.98, 9.1, 0.07], [9.74, 10.51, 3.07], [9.25, 10.29, 0.31], [0.08, 3.95, 10.62], [2.91, 9.05, 5.81], [9.07, 10.68, 8.58], [5.3, 10.3, 9.08], [2.64, 9.08, 2.85], [0.28, 10.5, 6.75], [9.81, 6.7, 3.92], [8.6, 9.74, 5.57], [5.91, 8.69, 0.85], [2.24, 0.62, 4.18], [3.81, 3.09, 5.73], [7.58, 7.79, 4.46], [7.68, 4.17, 0.01], [4.89, 10.78, 5.74], [6.09, 6.03, 9.61], [1.41, 4.57, 5.18], [6.03, 8.59, 6.91], [7.65, 6.3, 7.34], [1.74, 5.82, 2.52], [0.73, 0.54, 9.68], [8.65, 1.94, 2.38], [7.19, 0.67, 7.14], [5.19, 2.69, 8.36], [9.64, 4.58, 5.42], [6.68, 2.86, 5.77], [4.51, 5.46, 3.72], [1.31, 2.26, 6.3], [3.86, 4.7, 9.41], [0.42, 8.88, 4.39]], "Sn": [[3.79, 10.04, 4.18], [0.14, 5.08, 3.64], [5.97, 6.94, 3.39], [7.78, 1.96, 4.25], [8.07, 10.78, 1.9], [4.82, 10.19, 0.21], [3.55, 4.74, 2.02], [9.2, 3.67, 9.5], [5.87, 4.0, 9.89], [9.3, 7.15, 8.5], [5.7, 6.81, 7.78], [9.85, 8.39, 0.46], [2.14, 8.29, 9.23], [2.37, 7.61, 1.55], [10.35, 2.73, 1.55], [5.39, 4.17, 4.98], [2.17, 2.61, 4.49], [5.14, 1.88, 1.94], [1.81, 4.82, 9.96], [7.0, 7.23, 0.12], [9.19, 0.4, 6.68], [4.31, 9.62, 7.33], [0.15, 3.97, 6.79], [8.52, 6.26, 5.52], [1.36, 0.95, 7.84], [0.95, 8.63, 6.23], [9.32, 8.72, 3.91], [3.57, 3.72, 7.66]], "Zn": [[7.63, 4.35, 1.94], [7.16, 10.04, 8.56], [6.63, 9.64, 5.23]]}}, "density": {"method": "The volume that VASP's r²SCAN+rVV10 gave after the learned potential's quench.", "known_error": "It was 4% from the measured density (root mean square) in 45 oxide glasses and dense films.", "g_per_cm3": 6.31}, "thermal_conductivity": {"method": "Calculated by the harmonic theory of Allen and Feldman, in r²SCAN+rVV10 without spin, by our plane-wave PAW DFT code. That relaxed the cell's atoms again at its volume, to 0.003 eV/Å, and found its force constants by perturbation theory, at 500 eV and Γ. They were interpolated to 4×4×4 wavevectors, with the long-ranged forces of the Born charges. A mode's diffusivity sums its couplings to the others by the heat flux, and we gave that sum's delta function a Gaussian's standard deviation of 1.1 meV, which is four spacings of the lower half of the modes. The modes have Bose–Einstein statistics, and the structure is frozen at every temperature. Anharmonicity, the long free paths of sound waves, any electrons' heat and a film's interfaces are left out.", "known_error": "It usually reads low, and it failed its check on films. For about 55 bulk oxide glasses at room temperature, it gave a median 0.8 of the measured value, and 0.65 to 1.1 for eight in ten. About a quarter of those were measured as diffusivities, which we multiplied by our own heat capacities. For 19 oxide and nitride films the median was 0.8 too, but that range was 0.5 to 1.6, and it predicted the changes between one laboratory's films no better than assuming none. In–Zn and In–Ga–Zn oxides read 0.45 to 0.75, and no oxide of Hf or Zr could be checked. Other temperatures are nearly unchecked, and the cold values can be much lower still, as Si₃N₄'s was at 100 K.", "at_300_k_w_per_m_k": 0.811, "along_x_y_and_z_at_300_k_w_per_m_k": [0.859, 0.749, 0.825], "by_temperature_w_per_m_k": {"100 K": 0.44, "150 K": 0.589, "200 K": 0.69, "250 K": 0.761, "300 K": 0.811, "400 K": 0.872, "500 K": 0.905, "600 K": 0.925}}, "dielectric_response": {"method": "Perturbation theory in r²SCAN+rVV10 by our DFT code, on a shifted 2×2×2 mesh, with the ions' part from the harmonic modes at Γ. One soft mode can dominate that part in a cell.", "known_error": "These weren't themselves checked against measurements. In 356 oxide cells both constants were a median 2% above those of a method in VASP, whose static constant erred by about 25% against measured oxides. That one was 1.6 to 1.8 times too high for five of nine films with much La or Zr, and only 0.4 to 0.6 of the four highest measured constants, those of Nb₂O₅, SrTa₂O₆, LaLuO₃ and a bismuth borate.", "electronic_dielectric_constant": 4.19, "static_dielectric_constant": 13.8, "mean_born_charges_e": {"Al": 2.83, "In": 3.36, "O": -2.05, "Sn": 4.08, "Zn": 2.31}}, "run_times": ["r²SCAN+rVV10 relaxation, perturbation theory with a field and Allen–Feldman sums in our DFT code (100 atoms): 727 s on 16 vCPUs (AMD EPYC)."]}